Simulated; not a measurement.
{"material": "amorphous SiO₂/largely crystalline HfO₂ with an oxide layer of 75% B and 25% Li", "family": "dipole layers between amorphous silica and largely crystalline hafnia", "design": {"dopant": "Li", "codopant": "B", "share": 75}, "added_cations_1e14_per_cm2": {"B": 5.44, "Li": 1.81}, "method": "Learned potentials made this structure. NEP89 quenched the two films, and PET-MAD relaxed them, and then, with every mass set to 25 u, melted the middle of the stack at 5000 K, held it at 3200 K for 4.5 ps, cooled it to 1400 K in 9 ps and then to 100 K, and relaxed it. r²SCAN at 500 eV (PAW, Γ point, dipole correction) then relaxed it for up to 12 steps, towards 0.12 eV/Å. Atoms tagged 0 stayed where the potentials put them, and those tagged 2 moved as one body. The undoped stacks' and crystalline oxides' values were calculated beforehand in the DFT code, with the same PAW files. A threshold shift is the vacuum step of a blank, which is the same stack with a layer of HfO₂, less this stack's.", "check_against_measurements": "This method missed its check: for six elements, differences between mean shifts were 0.32 V off, where 0.25 was allowed and predicting no change gives 0.44. That supports a large change's direction, and not its size. The other quantities are unchecked. No measured shift was compared for B. No measured shift was compared for Li.", "limits": "There is no silicon channel, gate metal or fixed charge, and the layer was put at the interface by hand. The potentials have no explicit long-range electrostatics. PET-MAD's energies favour large dipoles more than r²SCAN's do, so it probably exaggerates differences between layers. The slab's free faces can set its gap. The melt's height is fixed by an assumed volume for each oxide, which the added thickness mostly repeats.", "note": "This is one small glass. Its step scatters from glass to glass by 0.6 to 1.2 V, depending on the layer, so only the mean of many is a prediction. A state's shares are as the DFT code divides it among the atoms, and another division would give other shares.", "zero_of_the_shifts": "The blank only adds HfO₂ to HfO₂, which should shift nothing, yet its vacuum step lies 0.26 ± 0.05 V from that of the stack with no layer, for an unknown cause. So the zero of these shifts is unsure by about that much, and those from the blank were mostly more negative than the measured ones.", "threshold_shift_of_all_cells_V": {"mean": -0.619, "standard_error": 0.096, "cells": 128, "mean_from_the_stack_with_no_layer": -0.355}, "r2SCAN": {"vacuum_step_hafnia_less_silica_eV": -1.018, "slab_gap_eV": 4.024, "highest_filled_state_shares": {"Si": 0.0, "O": 0.94, "Hf": 0.03, "B": 0.02, "Li": 0.0}, "lowest_empty_state_shares": {"Si": 0.0, "O": 0.4, "Hf": 0.6, "B": 0.0, "Li": 0.0}, "threshold_shift_V": -0.526, "largest_force_left_eV_per_angstrom": 0.055, "dopants": {"B": {"effective_coordination_number": 2.97, "oxygen_bond_angstrom": 1.371, "share_of_its_oxygens_on_Si": 0.31, "share_of_its_oxygens_on_Hf": 0.56}, "Li": {"effective_coordination_number": 3.03, "oxygen_bond_angstrom": 1.99, "share_of_its_oxygens_on_Si": 0.29, "share_of_its_oxygens_on_Hf": 0.71}}, "Si_O_Si_bridges": 44, "oxygens_on_one_Si": 7, "O_O_bonds": 0}, "structure_from_the_learned_potentials": {"cell_angstrom": [10.5, 10.5, 28.0], "elements": "Si O Si Si Si O O O O Si O O Si O O O O O Si O O Si O O Si Si O Si O Si O O O O Si O O Si O Si O O O Si Si O Si Si Si O Si O O O Si O O O O O O O O Si O O O O O Si O O Hf O Hf O O O O O O Hf O O O Hf Hf O Hf O O Hf Hf Hf O O Hf O Hf O O Hf Hf Hf O Hf O O O Hf O O Hf Hf Hf O O O O O O Hf O O Hf O O O O O O O O O O Hf O O Hf Hf O O O O B O Li O O O O O O B O O O B B B B Li", "tags": "000010011100010000011100110110011101101110000110110000111001101111001000221212122212212122222111211121122122221122122121122111222221111112111111111111111111111111", "positions_angstrom": [[8.664, 9.329, 6.05], [10.185, 8.838, 5.989], [7.684, 6.596, 5.903], [7.259, 2.282, 8.329], [7.958, 8.822, 11.38], [2.057, 10.131, 5.971], [5.978, 1.662, 7.535], [2.699, 5.564, 11.02], [4.554, 7.38, 11.662], [2.755, 2.357, 8.945], [9.453, 3.037, 5.056], [3.985, 9.291, 7.446], [4.941, 5.082, 6.076], [10.198, 0.05, 9.122], [10.035, 4.465, 7.305], [1.264, 8.725, 8.034], [8.048, 9.364, 7.57], [1.68, 3.224, 8.102], [7.469, 8.053, 8.369], [3.985, 9.734, 12.619], [3.594, 7.284, 9.233], [3.851, 9.471, 14.223], [6.226, 5.941, 5.56], [8.746, 0.332, 5.439], [5.244, 4.331, 8.983], [3.973, 6.392, 10.541], [8.416, 2.32, 7.213], [9.217, 0.807, 10.226], [4.131, 3.168, 9.159], [5.539, 1.998, 5.989], [4.389, 0.881, 5.719], [0.398, 6.462, 11.891], [1.27, 8.998, 10.786], [7.887, 1.409, 9.536], [3.386, 0.126, 6.76], [2.146, 1.978, 10.404], [0.459, 5.066, 9.692], [2.026, 5.938, 5.923], [8.748, 10.216, 11.305], [4.91, 8.958, 11.573], [6.737, 3.696, 8.915], [6.88, 1.986, 5.066], [7.811, 8.13, 5.301], [4.512, 8.522, 8.747], [0.859, 4.606, 8.219], [10.087, 1.929, 10.968], [1.047, 2.304, 11.575], [1.22, 8.806, 6.413], [1.133, 5.262, 11.15], [5.161, 5.333, 10.234], [9.922, 4.499, 5.676], [8.8, 5.603, 5.281], [1.813, 5.718, 7.524], [5.887, 7.891, 8.228], [9.981, 7.088, 13.033], [0.982, 3.878, 11.946], [6.479, 9.118, 11.939], [4.932, 5.23, 7.679], [3.539, 5.602, 5.458], [0.296, 7.975, 14.111], [2.331, 9.034, 14.635], [0.9, 5.006, 5.16], [4.715, 9.492, 10.04], [0.792, 9.399, 9.402], [7.945, 8.121, 9.903], [8.711, 7.833, 12.385], [4.967, 3.49, 5.765], [1.839, 7.519, 5.67], [4.778, 8.224, 14.612], [8.409, 1.913, 5.642], [7.998, 6.759, 7.517], [3.024, 1.074, 8.004], [6.211, 5.179, 21.418], [7.322, 3.429, 21.128], [4.451, 10.412, 18.811], [10.044, 10.426, 20.93], [8.063, 4.45, 16.098], [7.653, 1.68, 22.942], [5.788, 10.39, 17.308], [4.844, 1.676, 22.894], [10.043, 3.422, 20.926], [3.546, 10.426, 22.517], [3.225, 4.771, 18.567], [2.074, 10.425, 21.125], [7.324, 10.431, 21.128], [1.96, 8.603, 17.678], [0.959, 1.676, 21.407], [7.037, 1.709, 15.288], [0.961, 8.676, 21.41], [2.402, 8.677, 22.94], [2.401, 1.679, 22.933], [8.798, 3.426, 22.515], [0.96, 5.175, 21.408], [10.037, 3.414, 18.865], [8.695, 2.117, 18.322], [0.604, 10.329, 17.294], [6.211, 8.68, 21.416], [7.081, 3.355, 13.541], [9.806, 7.033, 18.739], [8.809, 5.064, 18.898], [4.795, 10.429, 20.934], [4.466, 6.988, 18.774], [7.685, 5.049, 14.343], [8.798, 10.428, 22.517], [7.655, 5.177, 22.944], [1.924, 1.458, 17.218], [10.096, 1.677, 22.886], [4.845, 5.178, 22.893], [2.073, 6.926, 21.126], [6.208, 1.679, 21.417], [3.203, 7.125, 17.289], [1.282, 3.6, 17.651], [3.547, 6.925, 22.518], [3.544, 3.426, 22.517], [9.775, 10.425, 18.73], [10.041, 6.925, 20.926], [4.844, 8.676, 22.89], [3.347, 8.71, 19.243], [2.402, 5.176, 22.939], [3.084, 10.288, 17.266], [5.975, 1.655, 19.236], [8.8, 6.926, 22.518], [7.654, 8.682, 22.944], [0.619, 1.626, 19.226], [4.698, 3.299, 18.868], [5.937, 3.509, 17.284], [4.793, 6.927, 20.933], [10.096, 5.174, 22.883], [4.793, 3.426, 20.934], [2.074, 3.428, 21.121], [10.096, 8.672, 22.886], [6.98, 8.466, 15.468], [0.66, 8.693, 19.317], [5.897, 6.838, 17.381], [3.381, 1.772, 18.816], [7.179, 5.292, 17.682], [0.926, 5.224, 19.24], [7.323, 6.93, 21.133], [7.146, 8.671, 17.485], [7.033, 1.481, 17.249], [8.385, 6.948, 17.24], [5.876, 8.65, 19.214], [5.032, 2.592, 14.389], [8.65, 8.685, 19.027], [4.24, 1.716, 15.155], [1.394, 1.581, 12.954], [4.551, 3.929, 15.801], [0.383, 10.31, 14.076], [1.168, 1.676, 15.341], [6.266, 6.377, 14.525], [0.47, 7.28, 17.179], [9.41, 5.916, 13.98], [3.592, 2.31, 16.183], [6.035, 7.708, 14.888], [8.311, 10.391, 17.28], [4.2, 0.402, 14.858], [5.823, 5.144, 19.321], [6.432, 2.486, 14.365], [1.886, 4.585, 18.429], [0.976, 1.07, 14.17], [1.019, 9.144, 14.232], [9.825, 7.035, 15.77]]}, "structure_after_r2SCAN": {"cell_angstrom": [10.5, 10.5, 28.0], "elements": "Si O Si Si Si O O O O Si O O Si O O O O O Si O O Si O O Si Si O Si O Si O O O O Si O O Si O Si O O O Si Si O Si Si Si O Si O O O Si O O O O O O O O Si O O O O O Si O O Hf O Hf O O O O O O Hf O O O Hf Hf O Hf O O Hf Hf Hf O O Hf O Hf O O Hf Hf Hf O Hf O O O Hf O O Hf Hf Hf O O O O O O Hf O O Hf O O O O O O O O O O Hf O O Hf Hf O O O O B O Li O O O O O O B O O O B B B B Li", "tags": "000010011100010000011100110110011101101110000110110000111001101111001000221212122212212122222111211121122122221122122121122111222221111112111111111111111111111111", "positions_angstrom": [[8.664, 9.329, 6.05], [10.185, 8.838, 5.989], [7.684, 6.596, 5.903], [7.259, 2.282, 8.329], [7.952, 8.786, 11.376], [2.057, 10.131, 5.971], [5.978, 1.662, 7.535], [2.671, 5.559, 10.994], [4.459, 7.416, 11.673], [2.751, 2.353, 8.953], [9.453, 3.037, 5.056], [3.985, 9.291, 7.446], [4.941, 5.082, 6.076], [10.202, 0.047, 9.133], [10.035, 4.465, 7.305], [1.264, 8.725, 8.034], [8.048, 9.364, 7.57], [1.68, 3.224, 8.102], [7.469, 8.053, 8.369], [4.028, 9.826, 12.604], [3.586, 7.287, 9.219], [3.799, 9.49, 14.186], [6.226, 5.941, 5.56], [8.746, 0.332, 5.439], [5.233, 4.34, 8.995], [3.94, 6.406, 10.542], [8.416, 2.32, 7.213], [9.214, 0.792, 10.241], [4.119, 3.178, 9.168], [5.539, 1.998, 5.989], [4.389, 0.881, 5.719], [0.364, 6.412, 11.927], [1.333, 9.023, 10.774], [7.898, 1.415, 9.536], [3.386, 0.126, 6.76], [2.138, 1.955, 10.404], [0.439, 5.053, 9.693], [2.026, 5.938, 5.923], [8.734, 10.184, 11.292], [4.894, 8.975, 11.568], [6.724, 3.693, 8.917], [6.88, 1.986, 5.066], [7.811, 8.13, 5.301], [4.512, 8.522, 8.747], [0.859, 4.606, 8.219], [10.086, 1.898, 11.004], [1.056, 2.269, 11.599], [1.22, 8.806, 6.413], [1.112, 5.24, 11.156], [5.147, 5.358, 10.24], [9.922, 4.499, 5.676], [8.8, 5.603, 5.281], [1.813, 5.718, 7.524], [5.887, 7.891, 8.228], [9.913, 7.003, 13.066], [0.992, 3.848, 11.937], [6.469, 9.06, 11.917], [4.932, 5.23, 7.679], [3.539, 5.602, 5.458], [0.214, 7.898, 14.142], [2.295, 8.939, 14.476], [0.9, 5.006, 5.16], [4.716, 9.499, 10.028], [0.813, 9.412, 9.403], [7.955, 8.095, 9.895], [8.691, 7.787, 12.375], [4.967, 3.49, 5.765], [1.839, 7.519, 5.67], [4.78, 8.311, 14.614], [8.409, 1.913, 5.642], [7.998, 6.759, 7.517], [3.024, 1.074, 8.004], [6.072, 4.932, 21.502], [7.184, 3.182, 21.212], [4.34, 10.173, 18.888], [9.905, 10.18, 21.014], [7.723, 4.446, 15.986], [7.515, 1.433, 23.026], [5.668, 10.168, 17.374], [4.706, 1.43, 22.978], [9.904, 3.175, 21.01], [3.408, 10.18, 22.601], [3.108, 4.525, 18.654], [1.936, 10.179, 21.209], [7.186, 10.185, 21.212], [1.85, 8.373, 17.77], [0.82, 1.43, 21.491], [6.931, 1.585, 15.351], [0.822, 8.43, 21.494], [2.264, 8.431, 23.024], [2.263, 1.432, 23.017], [8.66, 3.18, 22.599], [0.822, 4.928, 21.492], [9.917, 3.176, 18.952], [8.572, 1.93, 18.346], [0.489, 10.107, 17.359], [6.073, 8.434, 21.5], [6.941, 3.222, 13.564], [9.689, 6.802, 18.815], [8.703, 4.814, 18.922], [4.656, 10.183, 21.018], [4.349, 6.738, 18.849], [7.495, 5.001, 14.213], [8.659, 10.182, 22.601], [7.517, 4.931, 23.028], [1.82, 1.23, 17.302], [9.958, 1.431, 22.97], [4.706, 4.931, 22.976], [1.934, 6.68, 21.21], [6.07, 1.433, 21.501], [3.067, 6.874, 17.38], [1.169, 3.353, 17.745], [3.409, 6.679, 22.602], [3.406, 3.18, 22.601], [9.665, 10.19, 18.802], [9.903, 6.679, 21.01], [4.706, 8.43, 22.974], [3.23, 8.47, 19.322], [2.263, 4.93, 23.022], [2.974, 10.058, 17.332], [5.851, 1.405, 19.317], [8.662, 6.68, 22.602], [7.516, 8.436, 23.027], [0.482, 1.38, 19.314], [4.578, 3.048, 18.952], [5.863, 3.267, 17.406], [4.655, 6.68, 21.017], [9.958, 4.928, 22.967], [4.655, 3.18, 21.018], [1.935, 3.182, 21.205], [9.958, 8.425, 22.97], [6.962, 8.271, 15.548], [0.541, 8.458, 19.397], [5.758, 6.606, 17.424], [3.258, 1.516, 18.924], [7.046, 5.081, 17.74], [0.814, 4.99, 19.319], [7.184, 6.684, 21.217], [7.036, 8.454, 17.572], [6.912, 1.262, 17.306], [8.259, 6.736, 17.357], [5.754, 8.407, 19.288], [4.922, 2.575, 14.576], [8.535, 8.464, 19.111], [4.114, 1.681, 15.293], [1.409, 1.58, 12.994], [4.419, 3.842, 15.985], [0.358, 10.236, 13.966], [1.155, 1.478, 15.387], [6.139, 6.394, 14.31], [0.333, 7.086, 17.247], [9.279, 5.831, 13.97], [3.5, 2.207, 16.381], [5.988, 7.674, 14.839], [8.195, 10.176, 17.369], [4.012, 0.396, 14.914], [5.691, 4.919, 19.397], [6.319, 2.409, 14.467], [1.77, 4.342, 18.515], [0.97, 0.974, 14.164], [0.97, 9.06, 14.159], [9.643, 6.91, 15.841]]}, "run_times": ["melt and quench of 2 cells with the learned potential PET-MAD, 64 runs (162 atoms): 2,270 to 5,914 s each on 4 vCPUs (AMD EPYC, Intel Xeon).", "r²SCAN relaxation, 128 runs (162 atoms): 100 to 643 s each on 16 vCPUs (AMD EPYC, Intel Xeon).", "HSE06 single point, 4 runs (162 atoms): 391 to 588 s each on 16 vCPUs (AMD EPYC)."]}